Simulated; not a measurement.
{"formula": "U2H2Br3Cl", "space_group": "P3m1", "property": "magnetic ground state among collinear orders", "method": {"name": "r²SCAN+rVV10", "program": "dft", "known_error": "On compounds of Ce, Yb and the actinides in our tests, it told rightly whether a magnet has a net moment or is an antiferromagnet in 29 of 41, and gave moments to 30 of 43 that have no magnetic order. Its competing phases and elements may have used any of our builds. Put on one zero, their energies agreed within 0.13 meV per atom in nine of ten, but about one magnetic run in fifty ended in another state."}, "notes": ["The moments are spins alone, and a site's is that within a sphere whose radius is about 0.4 of its atom's shortest bond.", "A label such as U1 counts that element's sites, in the structure's order.", "The values with spin–orbit coupling rest on a further run, with no atom moved and the spins started along c. All the others leave it out. A small change in an actinide's spin doesn't show that the coupling matters little.", "A partly filled 5f shell has several states in r²SCAN, and a calculation can end in one that is up to 0.1 eV per atom above the lowest, with another gap and another ranking of the magnetic orders.", "The moments on uranium are the spins alone, without the orbital moment, which opposes the spin and is usually as large or larger. The real moments on uranium, and their order, may be quite different, or they may vanish.", "r²SCAN puts the filled 5f levels of uranium too high and the empty ones too low, so the real gap may be much wider than r²SCAN's, as it was by 1.5 to 2 eV in our tests of three dioxides.", "With spin–orbit coupling a gap in r²SCAN+rVV10 is usually too narrow, so it needn't be nearer the real one than the gap without.", "The nearest spins form triangles, whose three spins can't all be opposed. So a non-collinear order, which this search leaves out, may be lower."], "caution": "Some of these results are doubtful; see the notes after them.", "structure": {"cell": {"a": 3.958, "c": 13.748}, "sites": [["U", "1a", 0, 0, 0], ["U", "1a", 0, 0, 0.4882], ["H", "1b", "1/3", "2/3", 0.4897], ["H", "1c", "2/3", "1/3", 1.0001], ["Br", "1b", "1/3", "2/3", 0.1432], ["Br", "1b", "1/3", "2/3", 0.8569], ["Br", "1c", "2/3", "1/3", 0.6317], ["Cl", "1c", "2/3", "1/3", 0.3599]], "relaxed_in": "r²SCAN+rVV10", "starting_structure": "a calculated one from the Open Quantum Materials Database"}, "values": {"magnetic_order": "ferrimagnetic", "kind_of_order_is_decided_in_this_method": false, "net_moment_μB_per_formula_unit": 0.0, "site_moments_μB": {"U1": [2.3, -2.3], "U2": [2.31, -2.31]}, "with_spin_orbit": {"sizes_of_spin_moments_μB": {"U": 2.19}}, "without_it_on_the_same_k_points": {"sizes_of_spin_moments_μB": {"U": 2.3}}, "list_of_orders_from_another_structure_or_filling": [{"order": "spins opposed in none of the U1–U1 pairs at 3.95 Å, 2/3 of the U2–U2 pairs at 3.95 Å, half of the U1–U2 pairs at 6.68 Å, none of the U1–U1 pairs at 6.84 Å and half of the U1–U2 pairs at 7.03 Å", "energy_meV_per_magnetic_atom": -312}, {"order": "the ground state's order (spins opposed in 2/3 of the U1–U1 pairs at 3.95 Å, 2/3 of the U2–U2 pairs at 3.95 Å, none of the U1–U2 pairs at 6.68 Å, 1/3 of the U1–U1 pairs at 6.84 Å and all of the U1–U2 pairs at 7.03 Å)", "energy_meV_per_magnetic_atom": -311}, {"order": "spins opposed in 2/3 of the U1–U1 pairs at 3.95 Å, 2/3 of the U2–U2 pairs at 3.95 Å, all of the U1–U2 pairs at 6.68 Å, 2/3 of the U1–U1 pairs at 6.84 Å and all of the U1–U2 pairs at 7.03 Å", "energy_meV_per_magnetic_atom": -310}, {"order": "parallel spins", "energy_meV_per_magnetic_atom": 0}]}, "ground_state": {"method": "r²SCAN+rVV10", "program": "dft", "energy_above_hull_meV_per_atom": 4}, "notes_on_the_results": {"notes": ["By their coarse meshes of k-points, the list's energies can be several meV off.", "The magnetic order is undecided, since the order that was lowest in rougher runs has no final run on this structure. The values are for the lowest that has one. Its opposed U moments are equal, as in an antiferromagnet, and it counts as ferrimagnetic only because the cell that was calculated lacks the symmetry that relates their sites in the structure that is given. Spins are opposed in 2/3 of the U1–U1 pairs at 3.96 Å and in 2/3 of the U2–U2 pairs at 3.96 Å.", "This is the lowest state found from 16 collinear starts. The list's distances and energies, per U, are from rougher runs with fewer k-points, on the structure to which parallel spins first relaxed. With the two compared states relaxed and with the full k-points, this state lies 6.6 meV per U below parallel spins. The order that is lowest in the list ends 6.4 meV per U above this one. It seems to lack the change of structure that this one has. So that difference may be no coupling of the spins, and the pattern of the opposed spins is in doubt. In rougher runs, whose k-points may differ, another magnetic order lies only 0.7 meV per U below the one that is given, and has a gap in r²SCAN+rVV10 that is about 0.4 eV narrower. The list leaves out further states, from −310 up. In the list, the state at 0 is a metal.", "Parallel spins gain 311 meV per U on leaving the crystal's symmetry, under which the electrons share a degenerate level's orbitals equally. That comes from filling some of those orbitals rather than others, together with the distortion, and mostly from the filling if the atoms hardly move. The comparison of the orders allows for it.", "Spin–orbit coupling, which the search of orders leaves out, splits an f shell's levels by itself, so the real crystal may gain nothing by distorting.", "In its magnetic order, a distortion shifts atoms by up to 0.03 Å, which is averaged out in the structure that is given.", "The list is from before parallel spins gained 311 meV per U, so its differences hold much of that gain, and aren't couplings of the spins."]}}